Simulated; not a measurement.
{"material": "Ir(111) on C(001) (diamond structure)", "family": "metal films on covalent crystals", "design": {"metal": "Ir(111)", "substrate": "diamond(001)"}, "interface": "Ir(111) on C(001) (diamond structure)", "metal_structure": "fcc", "model": "A clean film on a clean face, at 0 K. It is strained to a common cell with at least six of its atoms to a layer, and never to a smaller one or a multiple of that, even where the two lattices match, so it usually meets the face at many different sites. The work of adhesion is the work to part them, or twice the metal's surface energy if that is less. The contact angle follows from it by the Young–Dupré equation.", "method": "r²SCAN+rVV10 with PAW at 450 eV, in the DFT code. The learned potential PET-MAD searched for the face's reconstruction and the film's placing, and DFT relaxed the lowest that it found, with the ceramic's lower half held and the film's outer layers rigid. There is no dipole correction. Each material's crystal and surface energy, and an insulator's band edges, were calculated once beforehand, and aren't among this design's timed runs.", "check_against_measurements": {"summary": "This method failed its check. The work of adhesion was compared with published wetting, mostly read at second hand. Nearly all is of liquid drops, whose works were divided by 0.78, the median ratio of the liquids' measured tensions to the calculated surface energies. On 27 pairs, changes were 0.65 J/m² off, where 0.45 was allowed and predicting none gives 0.61, and the values were 0.7 J/m² too high on average, perhaps because the measured faces were oxidised. Changes of metal on one crystal were 0.44 off, against 0.70, and changes of crystal 0.92, against 0.36. The angle was not scored, and the height and the barrier are unchecked. Only six of the listed crystals were compared, and no film of Sb, Bi or a compound.", "properties": {}}, "work_of_adhesion_J_per_m2": 4.02, "work_to_part_J_per_m2": 4.02, "work_to_part_before_sides_relax_J_per_m2": 5.34, "work_to_part_by_PET_MAD_J_per_m2": 3.01, "given_back_as_sides_relax_J_per_m2": {"film": 0.3, "ceramic": 1.03}, "contact_angle_degrees": 68, "metal_surface_energy_J_per_m2": 2.91, "ceramic_surface_energy_mean_of_both_faces_J_per_m2": 5.57, "first_layer_above_highest_ceramic_atom_angstrom": 2.0, "first_layer_to_nearest_ceramic_atom": {"Ir–C": {"least_angstrom": 2.07, "mean_angstrom": 2.25, "film_atoms": 12, "film_atoms_near_the_least": 10, "near_means_within_angstrom": 0.35}}, "in_the_top_angstrom_of_a_cell_of_the_bare_face": "4 C", "area_angstrom2": 76.0, "film_principal_strains": [0.0549, -0.0575], "angle_as_laid_between_film_shortest_in_plane_bond_and_face_shortest_repeat_degrees": 8.7, "k_mesh": [5, 2, 1], "electron_barrier_with_HSE06_edges_eV": 4.48, "ceramic_HSE06_gap_on_its_mesh_eV": 5.34, "barrier_range_over_the_middle_atoms_eV": 0.44, "barrier_definition": "The bulk's HSE06 conduction edge, lined up on the electrostatic potential at the slab's middle atoms, less the slab's r²SCAN+rVV10 Fermi level. The range is the span of those atoms' line-ups. That span is between single sites of a thin, relaxed slab, and isn't the mean's error. In 173 test designs the innermost atoms alone moved the mean by at most about 0.25 eV.", "bulk_HSE06_and_r2SCAN_edges_seconds_on_16_CPUs": 7, "structure_relaxed_by_PET_MAD": {"cell_angstrom": [[5.032, 2.516, 0.0], [-5.032, 12.58, 0.0], [0.0, 0.0, 27.473]], "elements": ["C", "C", "C", "C", "C", "C", "C", "C", "C", "C", "C", "C", "C", "C", "C", "C", "C", "C", "C", "C", "C", "C", "C", "C", "C", "C", "C", "C", "C", "C", "C", "C", "C", "C", "C", "C", "C", "C", "C", "C", "C", "C", "C", "C", "C", "C", "C", "C", "C", "C", "C", "C", "C", "C", "C", "C", "C", "C", "C", "C", "C", "C", "C", "C", "C", "C", "C", "C", "C", "C", "C", "C", "C", "C", "C", "C", "C", "C", "C", "C", "C", "C", "C", "C", "C", "C", "C", "C", "C", "C", "C", "C", "C", "C", "C", "C", "C", "C", "C", "C", "C", "C", "C", "C", "C", "C", "C", "C", "C", "C", "C", "C", "C", "C", "C", "C", "C", "C", "C", "C", "Ir", "Ir", "Ir", "Ir", "Ir", "Ir", "Ir", "Ir", "Ir", "Ir", "Ir", "Ir", "Ir", "Ir", "Ir", "Ir", "Ir", "Ir", "Ir", "Ir", "Ir", "Ir", "Ir", "Ir", "Ir", "Ir", "Ir", "Ir", "Ir", "Ir", "Ir", "Ir", "Ir", "Ir", "Ir", "Ir", "Ir", "Ir", "Ir", "Ir", "Ir", "Ir", "Ir", "Ir", "Ir", "Ir", "Ir", "Ir"], "positions_angstrom": [[0.687, 1.26, 5.5], [0.687, 3.776, 5.5], [0.687, 6.292, 5.5], [0.687, 8.807, 5.5], [0.687, 11.323, 5.5], [-4.344, 11.323, 5.5], [-0.688, 13.839, 5.5], [4.344, 3.776, 5.5], [-0.688, 3.776, 5.5], [-0.688, 6.292, 5.5], [-0.688, 8.808, 5.5], [-0.688, 11.323, 5.5], [-3.866, 12.581, 6.179], [1.165, 2.517, 6.179], [1.165, 5.033, 6.179], [1.165, 7.549, 6.179], [1.165, 10.065, 6.179], [-3.866, 10.065, 6.179], [-1.166, 12.581, 6.179], [3.866, 2.518, 6.179], [3.866, 5.034, 6.179], [-1.166, 5.034, 6.179], [-1.166, 7.549, 6.179], [-1.166, 10.065, 6.179], [-0.0, 0.001, 7.237], [-0.0, 2.517, 7.237], [-0.0, 5.033, 7.237], [-0.0, 7.549, 7.237], [-0.0, 10.065, 7.237], [-0.0, 12.581, 7.237], [-2.516, 12.581, 6.983], [2.516, 2.517, 6.983], [2.516, 5.033, 6.983], [2.516, 7.549, 6.983], [-2.516, 7.549, 6.983], [-2.516, 10.065, 6.983], [2.516, 1.259, 7.928], [2.516, 3.775, 7.928], [2.516, 6.291, 7.928], [-2.516, 6.291, 7.928], [-2.516, 8.806, 7.928], [-2.516, 11.322, 7.928], [-0.0, 1.259, 8.072], [-0.0, 3.775, 8.072], [-0.0, 6.291, 8.072], [-0.0, 8.807, 8.072], [-0.0, 11.323, 8.072], [-0.0, 13.838, 8.072], [1.258, 1.258, 8.896], [1.258, 3.774, 8.896], [1.258, 6.29, 8.896], [1.258, 8.806, 8.896], [1.258, 11.322, 8.896], [-3.774, 11.322, 8.896], [-1.258, 13.838, 8.896], [3.774, 3.774, 8.896], [-1.258, 3.774, 8.896], [-1.258, 6.29, 8.896], [-1.258, 8.806, 8.896], [-1.258, 11.322, 8.896], [-3.75, 12.578, 9.784], [1.282, 2.516, 9.784], [1.279, 5.032, 9.783], [1.277, 7.545, 9.787], [1.28, 10.063, 9.787], [-3.749, 10.063, 9.785], [-1.28, 12.58, 9.782], [3.749, 2.517, 9.784], [3.749, 5.034, 9.784], [-1.284, 5.033, 9.785], [-1.282, 7.548, 9.787], [-1.279, 10.066, 9.786], [-0.002, -0.003, 10.614], [0.003, 2.52, 10.615], [-0.001, 5.036, 10.618], [-0.004, 7.548, 10.629], [-0.001, 10.064, 10.627], [-0.001, 12.576, 10.616], [-2.508, 12.58, 10.731], [2.516, 2.516, 10.738], [2.508, 5.032, 10.732], [2.506, 7.545, 10.733], [-2.517, 7.548, 10.731], [-2.508, 10.066, 10.732], [2.522, 1.252, 11.665], [2.511, 3.782, 11.667], [2.5, 6.282, 11.661], [-2.527, 6.287, 11.657], [-2.508, 8.809, 11.656], [-2.502, 11.329, 11.66], [-0.001, 13.828, 11.456], [0.001, 1.258, 11.451], [-0.0, 3.785, 11.458], [-0.01, 6.288, 11.478], [-0.003, 8.807, 11.48], [0.005, 11.324, 11.475], [1.178, 1.263, 12.468], [1.164, 3.794, 12.486], [1.145, 6.299, 12.497], [1.166, 8.82, 12.48], [1.188, 11.342, 12.46], [-3.851, 11.335, 12.445], [-1.165, 13.82, 12.483], [3.857, 3.768, 12.47], [-1.183, 3.76, 12.446], [-1.195, 6.27, 12.466], [-1.172, 8.793, 12.484], [-1.152, 11.314, 12.496], [-4.276, 12.585, 13.213], [0.772, 2.524, 13.208], [0.741, 5.05, 13.298], [0.768, 7.576, 13.288], [0.824, 10.104, 13.273], [0.858, 12.616, 13.252], [-0.755, 12.564, 13.293], [4.269, 2.508, 13.21], [-0.752, 2.509, 13.213], [-0.868, 4.989, 13.259], [-0.832, 7.508, 13.279], [-0.777, 10.038, 13.292], [-0.784, 12.336, 15.351], [1.689, 13.175, 15.168], [-0.065, 15.049, 15.175], [-2.23, 16.521, 15.512], [2.354, 16.473, 15.535], [0.1, 17.663, 15.174], [-1.666, 19.536, 15.191], [-3.965, 20.547, 15.322], [0.756, 20.414, 15.356], [-1.341, 22.15, 15.287], [1.367, 10.6, 15.262], [3.998, 12.207, 15.35], [-0.072, 10.901, 17.565], [2.397, 12.071, 17.53], [0.342, 13.592, 17.535], [-1.7, 15.119, 17.646], [2.817, 14.814, 17.563], [0.733, 16.298, 17.569], [-1.276, 17.882, 17.579], [-3.43, 19.232, 17.568], [1.164, 19.011, 17.585], [-0.875, 20.572, 17.548], [-3.03, 21.94, 17.544], [-0.471, 23.287, 17.556], [0.472, 9.44, 19.759], [2.988, 10.698, 19.759], [0.892, 12.166, 19.759], [-1.205, 13.633, 19.759], [3.408, 13.424, 19.759], [1.311, 14.891, 19.759], [-0.786, 16.359, 19.759], [-2.882, 17.827, 19.759], [1.73, 17.617, 19.759], [-0.366, 19.085, 19.759], [-2.463, 20.552, 19.759], [0.053, 21.81, 19.759], [-0.646, 12.236, 21.973], [1.87, 13.494, 21.973], [-0.227, 14.961, 21.973], [-2.323, 16.429, 21.973], [2.289, 16.219, 21.973], [0.193, 17.687, 21.973], [-1.904, 19.154, 21.973], [-4.001, 20.622, 21.973], [0.612, 20.412, 21.973], [-1.485, 21.88, 21.973], [1.451, 10.768, 21.973], [3.966, 12.026, 21.973]]}, "structure_relaxed_by_DFT": {"cell_angstrom": [[5.032, 2.516, 0.0], [-5.032, 12.58, 0.0], [0.0, 0.0, 27.473]], "elements": ["C", "C", "C", "C", "C", "C", "C", "C", "C", "C", "C", "C", "C", "C", "C", "C", "C", "C", "C", "C", "C", "C", "C", "C", "C", "C", "C", "C", "C", "C", "C", "C", "C", "C", "C", "C", "C", "C", "C", "C", "C", "C", "C", "C", "C", "C", "C", "C", "C", "C", "C", "C", "C", "C", "C", "C", "C", "C", "C", "C", "C", "C", "C", "C", "C", "C", "C", "C", "C", "C", "C", "C", "C", "C", "C", "C", "C", "C", "C", "C", "C", "C", "C", "C", "C", "C", "C", "C", "C", "C", "C", "C", "C", "C", "C", "C", "C", "C", "C", "C", "C", "C", "C", "C", "C", "C", "C", "C", "C", "C", "C", "C", "C", "C", "C", "C", "C", "C", "C", "C", "Ir", "Ir", "Ir", "Ir", "Ir", "Ir", "Ir", "Ir", "Ir", "Ir", "Ir", "Ir", "Ir", "Ir", "Ir", "Ir", "Ir", "Ir", "Ir", "Ir", "Ir", "Ir", "Ir", "Ir", "Ir", "Ir", "Ir", "Ir", "Ir", "Ir", "Ir", "Ir", "Ir", "Ir", "Ir", "Ir", "Ir", "Ir", "Ir", "Ir", "Ir", "Ir", "Ir", "Ir", "Ir", "Ir", "Ir", "Ir"], "positions_angstrom": [[0.687, 1.26, 5.5], [0.687, 3.776, 5.5], [0.687, 6.292, 5.5], [0.687, 8.807, 5.5], [0.687, 11.323, 5.5], [-4.344, 11.323, 5.5], [-0.688, 13.839, 5.5], [4.344, 3.776, 5.5], [-0.688, 3.776, 5.5], [-0.688, 6.292, 5.5], [-0.688, 8.808, 5.5], [-0.688, 11.323, 5.5], [-3.866, 12.581, 6.179], [1.165, 2.517, 6.179], [1.165, 5.033, 6.179], [1.165, 7.549, 6.179], [1.165, 10.065, 6.179], [-3.866, 10.065, 6.179], [-1.166, 12.581, 6.179], [3.866, 2.518, 6.179], [3.866, 5.034, 6.179], [-1.166, 5.034, 6.179], [-1.166, 7.549, 6.179], [-1.166, 10.065, 6.179], [-0.0, 0.001, 7.237], [-0.0, 2.517, 7.237], [-0.0, 5.033, 7.237], [-0.0, 7.549, 7.237], [-0.0, 10.065, 7.237], [-0.0, 12.581, 7.237], [-2.516, 12.581, 6.983], [2.516, 2.517, 6.983], [2.516, 5.033, 6.983], [2.516, 7.549, 6.983], [-2.516, 7.549, 6.983], [-2.516, 10.065, 6.983], [2.516, 1.259, 7.928], [2.516, 3.775, 7.928], [2.516, 6.291, 7.928], [-2.516, 6.291, 7.928], [-2.516, 8.806, 7.928], [-2.516, 11.322, 7.928], [-0.0, 1.259, 8.072], [-0.0, 3.775, 8.072], [-0.0, 6.291, 8.072], [-0.0, 8.807, 8.072], [-0.0, 11.323, 8.072], [-0.0, 13.838, 8.072], [1.258, 1.258, 8.896], [1.258, 3.774, 8.896], [1.258, 6.29, 8.896], [1.258, 8.806, 8.896], [1.258, 11.322, 8.896], [-3.774, 11.322, 8.896], [-1.258, 13.838, 8.896], [3.774, 3.774, 8.896], [-1.258, 3.774, 8.896], [-1.258, 6.29, 8.896], [-1.258, 8.806, 8.896], [-1.258, 11.322, 8.896], [-3.748, 12.578, 9.784], [1.284, 2.516, 9.784], [1.28, 5.032, 9.782], [1.278, 7.546, 9.786], [1.281, 10.064, 9.786], [-3.747, 10.063, 9.784], [-1.28, 12.58, 9.782], [3.749, 2.516, 9.784], [3.749, 5.034, 9.784], [-1.284, 5.032, 9.785], [-1.282, 7.548, 9.786], [-1.278, 10.066, 9.786], [-0.001, -0.003, 10.612], [0.003, 2.519, 10.613], [-0.001, 5.037, 10.616], [-0.002, 7.548, 10.626], [0.001, 10.064, 10.625], [0.0, 12.576, 10.614], [-2.508, 12.58, 10.735], [2.516, 2.516, 10.742], [2.509, 5.032, 10.734], [2.508, 7.546, 10.735], [-2.516, 7.548, 10.733], [-2.507, 10.067, 10.735], [2.523, 1.252, 11.673], [2.511, 3.781, 11.672], [2.5, 6.282, 11.665], [-2.525, 6.288, 11.66], [-2.506, 8.809, 11.66], [-2.5, 11.329, 11.666], [-0.0, 13.828, 11.455], [0.002, 1.257, 11.451], [0.0, 3.784, 11.457], [-0.009, 6.288, 11.476], [-0.002, 8.806, 11.478], [0.006, 11.324, 11.473], [1.178, 1.262, 12.472], [1.166, 3.797, 12.485], [1.153, 6.303, 12.494], [1.175, 8.824, 12.477], [1.196, 11.343, 12.458], [-3.849, 11.334, 12.447], [-1.163, 13.816, 12.485], [3.859, 3.769, 12.471], [-1.185, 3.763, 12.448], [-1.198, 6.269, 12.465], [-1.174, 8.789, 12.483], [-1.153, 11.31, 12.495], [-4.28, 12.583, 13.221], [0.768, 2.526, 13.21], [0.744, 5.052, 13.294], [0.777, 7.577, 13.281], [0.829, 10.103, 13.266], [0.859, 12.616, 13.251], [-0.747, 12.561, 13.292], [4.274, 2.506, 13.212], [-0.752, 2.512, 13.214], [-0.868, 4.992, 13.258], [-0.83, 7.509, 13.275], [-0.774, 10.037, 13.287], [-0.776, 12.325, 15.348], [1.703, 13.23, 15.166], [-0.099, 15.065, 15.183], [-2.226, 16.538, 15.462], [2.333, 16.452, 15.47], [0.097, 17.693, 15.166], [-1.683, 19.535, 15.214], [-3.972, 20.584, 15.313], [0.738, 20.441, 15.346], [-1.335, 22.153, 15.296], [1.373, 10.63, 15.254], [4.006, 12.208, 15.348], [-0.075, 10.914, 17.543], [2.38, 12.074, 17.476], [0.334, 13.595, 17.516], [-1.712, 15.113, 17.587], [2.786, 14.8, 17.498], [0.751, 16.332, 17.554], [-1.298, 17.876, 17.556], [-3.429, 19.255, 17.53], [1.178, 19.04, 17.546], [-0.887, 20.584, 17.53], [-3.035, 21.959, 17.509], [-0.468, 23.306, 17.537], [0.454, 9.438, 19.725], [2.97, 10.696, 19.725], [0.873, 12.164, 19.725], [-1.224, 13.631, 19.725], [3.389, 13.422, 19.725], [1.292, 14.889, 19.725], [-0.804, 16.357, 19.725], [-2.901, 17.824, 19.725], [1.712, 17.615, 19.725], [-0.385, 19.082, 19.725], [-2.482, 20.55, 19.725], [0.034, 21.808, 19.725], [-0.664, 12.234, 21.938], [1.851, 13.491, 21.938], [-0.245, 14.959, 21.938], [-2.342, 16.427, 21.938], [2.271, 16.217, 21.938], [0.174, 17.685, 21.938], [-1.922, 19.152, 21.938], [-4.019, 20.62, 21.938], [0.594, 20.41, 21.938], [-1.503, 21.878, 21.938], [1.432, 10.766, 21.938], [3.948, 12.024, 21.938]]}, "run_times": ["search of a film's placings with PET-MAD (168 atoms): 118 s on 16 vCPUs (AMD EPYC).", "r²SCAN+rVV10 relaxation of a slab, 5 runs (48 to 168 atoms): 63 to 555 s each on 16 vCPUs (AMD EPYC, Intel Xeon).", "r²SCAN+rVV10 levels of a slab (168 atoms): 107 s on 16 vCPUs (Intel Xeon)."]}